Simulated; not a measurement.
{"formula": "Cu2ZnGeSe4", "space_group": "I-42m", "property": "each d shell's own U and V, and the gap and moments with them", "method": {"name": "linear response for U and V in r²SCAN, starting from the crystal as relaxed in r²SCAN", "program": "dft", "settings": {"element": "Cu"}, "run_in": "r²SCAN+U+V", "as_run": ["Linear response in the DFT code, in r²SCAN, gives this crystal no U. Cu has a full d shell, with every orbital at least 97% filled, and a full shell barely responds to a shift of its levels, so that a U from it would mean nothing."], "in_general": "U, the repulsion within a d shell, and V, that with the ligands' p shells, come from their occupations' response to shifted levels, self-consistently in r²SCAN, on the ground state's structure and magnetic order. A U belongs to its functional and orbitals, here the 2+ ions'. Gaps missed measured ones by 0.4 eV on average in chlorides, bromides and chalcogenides, and 1 in oxides. MnF₂'s is over 3 eV too narrow. The DFT code calculates the states, their responses and each U and V. Our own scripts take means, gaps and orbitals' shares from its outputs, and the middle of any V that it gives only as a range."}, "values": {"mean_U_by_linear_response_in_r²SCAN_in_eV": null, "mean_V_to_the_ligands_by_linear_response_in_r²SCAN_in_eV": null, "band_gap_by_r²SCAN+U+V_in_eV": null, "band_gap_by_r²SCAN+U_with_its_own_U_and_no_V_in_eV": null, "largest_moment_of_an_atom_by_r²SCAN+U+V_in_μB": null}, "structure": {"cell": {"a": 5.58, "c": 11.187}, "sites": [["Cu", "4d", 0, 0.5, 0.25], ["Zn", "2a", 0, 0, 0], ["Ge", "2b", 0, 0, 0.5], ["Se", "8i", 0.2451, 0.2451, 0.3709]], "relaxed_in": "r²SCAN", "starting_structure": "a calculated one from the Materials Project"}, "notes_on_the_results": {"notes": ["Linear response in the DFT code, in r²SCAN, gives this crystal no U. Cu has a full d shell, with every orbital at least 97% filled, and a full shell barely responds to a shift of its levels, so that a U from it would mean nothing."]}, "run_times": {"this_calculation": ["r²SCAN+U+V ground state (8 atoms, 3×3×3 k-mesh): 3 s on 16 vCPUs (AMD EPYC)."]}}